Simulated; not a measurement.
{"series": "Ti in place of Al at the dislocations of AlAs", "what_changes": "the dislocation", "about": "These values are gathered from the members' own records, and the series may have further members that aren't given here. A pair of members is compared in the methods that have both. The methods disagree on it if two put it in opposite orders, each by more than any stated margin, and it's otherwise too close to tell if one is within that margin. Signs are counted likewise. A percentage is null where the mean size is within the margin. Agreement between methods doesn't show that they're right.", "quantities": [{"quantity": "the binding energy at the best place found, with the Fermi level at mid-gap unless a note says otherwise, in eV (positive for attraction)", "methods_and_checks": ["Plane-wave PAW DFT, on periodic arrays of dislocations 1 to 4 nm apart. r²SCAN relaxed the structures, and the other methods are single points. This kind of calculation missed its small check against measurements. In Si, r²SCAN binds neutral O 44% and neutral B 90% more strongly than measured, and neutral Au 53% more weakly, though measurements average over sites. A weaker check of sites, mostly against images of nitride alloys, passed with 9 of 10: in eight cases in GaN, AlN and diamond (four from one experiment) r²SCAN puts the solute on the observed side of the core, as its size alone would, and in GaN it picks the dislocation that gathers more Al, but not the one that gathers more Mg. Binding energies in other hosts, and the charge levels, are unchecked."], "members": [{"member": "90° Shockley partial (Al core; double period)", "note": "Its charge is +1 at the core and 0 in the perfect crystal. Its record lists doubts."}, {"member": "90° Shockley partial (As core; double period)", "note": "Its charge is −2 at the core and 0 in the perfect crystal. Its record lists doubts."}, {"member": "30° Shockley partial (Al core)", "r²SCAN": 0.38, "HSE06": 0.35, "dielectric-dependent r²SCAN hybrid": 0.36}, {"member": "30° Shockley partial (As core)", "note": "Its record lists doubts.", "r²SCAN": 0.46, "HSE06": 0.4, "dielectric-dependent r²SCAN hybrid": 0.43}, {"member": "perfect 60° dislocation (Al core)", "r²SCAN": 0.49, "HSE06": 0.5, "dielectric-dependent r²SCAN hybrid": 0.5}, {"member": "perfect 60° dislocation (As core)", "r²SCAN": 0.83, "HSE06": 0.79, "dielectric-dependent r²SCAN hybrid": 0.81}]}]}